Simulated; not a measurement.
{"step": "Ti(CH3)Cl3* → TiCl3* + CH3*", "covered_by": "Cl*, 12 in the cell, or 8.8 a nm²", "face": "γ-TiAl(110)", "about": "Part of a network of reactions for the thermal atomic layer deposition of TiAl on itself. The slab was cut from the crystal at rev-vdW-DF2's lattice (a = 2.808, c = 4.064 Å), and is 8.4 Å thick, with its lowest 57% of atoms held and Al outermost. Its indices are those of the usual four-atom cell, whose a is √2 times that one. In rev-vdW-DF2 it had the lowest surface energy, by only 1 to 3%, of 8 endings of 5 low-index faces that aren't polar, each in its smallest cell, at chemical potentials midway between those of the film's equilibria with its two neighbouring solids. In rev-vdW-DF2's tests of this slab with Cl, CO and an adatom, a finer k-mesh than the energies' moved an energy of adsorption by up to 0.02 eV (1.3%), a wider cell (where the site was the same) by 0.02 eV (1.4%), and more held layers by 0.09 eV (6.0%), where the percentages are of those energies' mean size. The film is taken to be this form of the crystal, though it may grow in another, or be amorphous. The clean slab has no moment in rev-vdW-DF2, but r²SCAN+rVV10 has a magnetic state that is 5 meV an atom lower, which isn't used.", "method": "Plane-wave PAW DFT in our DFT code. rev-vdW-DF2 made the structures and vibrations, from starts that learned potentials proposed, and r²SCAN+rVV10, optB88-vdW and RPBE are single points on those structures. optB88-vdW is close kin to rev-vdW-DF2, so their agreement shows little. RPBE has no dispersion, so it binds large fragments too weakly, to the slab and to each other. A star marks what is adsorbed. Energies are electronic, with no zero-point energy unless they say so. PET-MAD ran with D3 dispersion. The slab is Al48Ti36, with its lowest 48 atoms held, in a cell of 1.37 nm² by 27.5 Å, with a dipole correction. Its k-mesh is 2×2 shifted for structures and 3×3 for energies, which are extrapolated from a Gaussian smearing of 0.2 eV. Each energy had a search for lower electronic states. rev-vdW-DF2's also tested for a magnet, and the other methods have spin only where it found one. In a bond or a structure the slab's atoms are marked (s) and the layer's (l), and z is from the slab's highest atom under the layer alone. Atoms count as bonded within 1.22 times the sum of their covalent radii plus 0.1 Å, and hollows of different stacking aren't told apart. Wavenumbers are with the slab held still, so by the reduced mass the stretch of a bond to one of its atoms is too low, by up to about half where that atom is much the lighter. The layer is held still too, so the stretch of a heavy atom's bond to one of its light atoms can be several times too low. The layer's copies are spectators, and whatever the equation names is added to them. Every structure has that same count, which stay whole on the slab but are arranged anew, and its energy is taken against the layer alone, as its own search arranged it, which needn't be the lowest way. What is added can squeeze the spectators into the rest of a small cell, which can cost more than on a wide face at this coverage. Only a metal atom that is added, bare or in a complex, may bond to spectators, and not if one of its ligands is their like. Any other bond to one counts as another species, and so as another step. Whether such a layer would form, or last at a process's temperature, isn't tested here. Each reactant and product is at its lowest found, in a cell of its own with the whole layer. But Ti(CH3)Cl3* was sought by landing the free molecule, so a lower form may lie behind a barrier. A path may pass through such a form, and the values still count from the given one.", "the_layer_alone_in_rev-vdW-DF2": {"copies_by_their_bonds": {"Cl to 2 Al": 4, "Cl to 1 Al": 4, "Cl to 1 Al and 2 Ti": 2, "Cl to 2 Al and 2 Ti": 2}, "it_rebuilds_the_face": "It moves atoms of the slab by up to about 1.4 Å."}, "search": "The learned potential PET-MAD began 36 scans and 80 guesses with the bonds half made, tried tops in 64 further arrangements of the spectators, and refined the lowest. DFT tried 4 of its lowest paths, and a lower one may exist. Moves between sites, of the spectators too, are taken to be faster than the step.", "known_errors": ["Against 15 barriers of small molecules on Ru, Rh, Ir and NiAl, derived from measurements (three are those of functionals that match molecular beams, one of them RPBE), the mean absolute error was 0.41 eV (46% of the mean size) in rev-vdW-DF2, 0.50 (55%) in r²SCAN+rVV10, 0.35 (39%) in optB88-vdW and 0.16 (18%) in RPBE. On average rev-vdW-DF2 put the 7 from the gas 0.56 eV (77%) too low, the 5 splittings on the surface 0.29 eV (31%) too low and the 3 recombinations 0.28 eV (22%) too high. In rev-vdW-DF2, 29 differences between them of over 0.2 eV (0.87 on average) were 58% off, and 86% had the right sign. So rev-vdW-DF2 missed our pass mark (0.2 eV and 25%, with differences under 50% off and 85% right in sign). RPBE met it. Trends between faces are barely tested. No measured case had a halogen, a precursor or a large ligand, or was on Mo or a silicide.", "In all 26 whole reactions that were checked against tabulated enthalpies (of metal halides, carbonyls and RuO₄), all four methods put the way from the gaseous precursor to the film too far uphill, by a mean 1.6 to 1.9 eV a molecule (47% to 57% of the mean size). Their spread doesn't show this error, and how it's shared among the steps is unknown.", "That check is of clean faces. Among spectators only two values were checked, water's binding among O on Ru and CO's barrier to burning among O on Rh (with 0.44 of a layer, against the measured 0.5), and the mean absolute error was 0.18 eV (20% of the mean size) in rev-vdW-DF2, 0.33 (37%) in r²SCAN+rVV10, 0.18 (21%) in optB88-vdW and 0.27 (30%) in RPBE. These are too few for a pass.", "A lower arrangement may exist. A fragment that is no step's reactant has seldom had such a start.", "Of 161 random states and tops on covered faces, a search twice as long from another seed found one lower by over 0.1 eV for 29 (18%), by 1.12 eV at most, and only a higher one for 25. It found one for 1 of the 2 that had none.", "In 14 random cases with no spin in the narrower cells, VASP's r²SCAN+rVV10 gave the saddles' heights over their two ends within 0.008 eV of this program's on average (1.0% of their mean size), and 0.04 eV at worst."], "outcome": "On the lowest proposed path DFT found no saddle, and its products relaxed straight back to the reactants. The path may rise further, so the barrier is a lower bound for it. The top is no stationary point: DFT relaxed it with its reacting coordinates held where PET-MAD's path was highest, and with springs on any other bond within the adsorbate that was about to part.", "top_above_the_reactants_eV": {"covered": {"r²SCAN+rVV10": 1.67, "optB88-vdW": 1.92, "RPBE": 3.33}, "clean": {"rev-vdW-DF2": 0.7, "r²SCAN+rVV10": 0.76, "optB88-vdW": 0.71, "RPBE": 0.66}}, "top_above_the_free_molecule_eV": {"covered": {"r²SCAN+rVV10": 1.22, "RPBE": 3.76, "signs": "agree"}, "clean": {"rev-vdW-DF2": -1.66, "r²SCAN+rVV10": -1.74, "optB88-vdW": -1.67, "RPBE": -0.48}}, "rates": {"about": "By transition-state theory, at kT/h over the highest in free energy of the top and the two sides, with no tunnelling, diffusion or count of equivalent paths. Where two fragments meet, a constant is per site, and is to be multiplied by both coverages. The adsorbate's atoms vibrate harmonically on a rigid slab, with imaginary modes and those under 50 cm⁻¹ raised to that, which understates the entropy of what is loosely bound. They leave out the layer's own vibrations and the entropy of its arrangements. The products apart have no energy here, so no rise to them is counted.", "°C": [200, 300, 400], "forward": {"rev-vdW-DF2_zero_point_change_to_the_top_eV": 0.07, "rev-vdW-DF2_prefactor_over_the_top_at_300_°C_per_s": "8.9e+09", "log10_rate_constant_per_s": {"rev-vdW-DF2": [-9.4, -6.1, -3.8], "r²SCAN+rVV10": [-8.5, -5.4, -3.1], "optB88-vdW": [-11.1, -7.5, -5.0], "RPBE": [-26.2, -19.9, -15.6], "range": [17.7, 14.5, 12.5], "range_without_RPBE": [2.6, 2.1, 1.9]}}, "from_the_gas": {"about": "Of an ideal gas that is trapped at every collision, and then either leaves or takes this step, on 15 sites a nm². It assumes a free way to where the path begins, which may be a ready hole in the layer, so the real chance may be orders of magnitude lower.", "collisions_per_site_and_s_at_10_Pa": [6200.0, 5600.0, 5200.0], "log10_chance_per_collision_if_the_way_in_is_free": {"rev-vdW-DF2": [-21.8, -19.1, -17.1], "r²SCAN+rVV10": [-20.6, -18.1, -16.3], "optB88-vdW": [-21.7, -19.0, -17.1], "RPBE": [-47.7, -40.5, -35.4], "range": [27.1, 22.4, 19.1], "range_without_RPBE": [1.2, 1.0, 0.8]}}}, "in_rev-vdW-DF2": {"apart": {"Ti(CH3)Cl3*": "no bond to the slab", "CH3*": "C to 1 Al"}, "along_the_path": {"before": {"eV_against_the_top_on_the_structures_mesh": -0.63, "parting_Ti1–C2_Å": 2.42, "bonded": "Ti to 4 Al and 1 Ti; C to 1 Al; Cl to 1 Al (×3)"}, "top": {"eV_against_the_top_on_the_structures_mesh": 0.0, "parting_Ti1–C2_Å": 3.91, "bonded": "Ti to 4 Al and 1 Ti; C to 1 Al; Cl to 1 Al (×3)"}}, "at_the_top": {"bonds_to_the_slab_Å": {"Ti1–Al(s)": [2.6, 2.92, 2.98, 3.17], "Ti1–Ti(s)": [2.9], "C2–Al(s)": [2.06], "Cl6–Al(s)": [2.58], "Cl7–Al(s)": [2.5], "Cl8–Al(s)": [2.58]}, "own_bonds_Å": {"C2–H3": 1.09, "C2–H4": 1.1, "C2–H5": 1.09, "Ti1–Cl6": 2.25, "Ti1–Cl7": 2.3, "Ti1–Cl8": 2.28}, "bader_charge_e": -1.25, "bader_charges_e": {"C2": -0.69, "H3": 0.05, "H4": 0.01, "H5": 0.02, "Cl6": -0.64, "Cl7": -0.68, "Cl8": -0.63}, "work_function_eV": {"the_layer_alone": 5.56, "with_it": 5.32}, "wavenumbers_cm-1": "79 91 95 109 116 118 126 158 190 248 276 279 343 364 400 419 651 687 1161 1392 1409 2962 3049 3102", "to_the_nearest_spectators_Å": ["H5–Cl(l) 2.40", "H3–Cl(l) 2.40", "C2–Cl(l) 3.05"], "structure_Å": "Ti1 0.00 0.00 0.79; C2 2.84 2.59 1.50; H3 3.43 1.71 1.80; H4 2.00 2.68 2.21; H5 3.47 3.47 1.60; Cl6 1.90 -0.60 1.85; Cl7 -0.78 1.98 1.67; Cl8 -1.79 -1.23 1.50; Ti(s) 0.40 0.63 -2.01; Al(s) 2.45 -0.61 -0.67; Al(s) -1.69 -0.76 -1.03; Al(s) 2.01 2.17 -0.34; Al(s) -1.52 2.07 -0.71; Cl(l) 4.11 4.86 -0.25; Cl(l) 5.08 0.04 2.26; Cl(l) 5.29 2.02 -0.23"}}, "notes": ["Ti(CH3)Cl3* is bound differently on the clean face (Ti to 4 Al and 1 Ti; C to 1 Al; Cl to 1 Al (×3)), so the two faces' values are of unlike states.", "In RPBE the reactant lies above the free molecule at this structure, so barriers and rates from that state mean little there."], "doubts": ["Some of these results are doubtful; see the notes after them."], "notes_on_the_results": {"doubts": ["Ti(CH3)Cl3*, with the layer, moves an atom of the slab by about 1.91 Å, so it doesn't simply lie on the face as that was cut.", "In rev-vdW-DF2 1 of 7 starts of Ti(CH3)Cl3* didn't stay as they were. The lowest of those moved an atom of the surface by 2.2 Å, 0.37 eV above the given state.", "CH3*, with the layer, moves an atom of the slab by about 1.92 Å, so it doesn't simply lie on the face as that was cut.", "The top, with the layer, moves an atom of the slab by about 1.95 Å, so it doesn't simply lie on the face as that was cut.", "The layer itself may not last. In rev-vdW-DF2 a structure of it in which one of the slab's atoms left its site lay 0.17 eV lower, and was set aside.", "Another path has a saddle in rev-vdW-DF2, at +1.20 eV from this top."]}, "run_times": ["a search for a fragment's layers with the learned potential PET-MAD (108 atoms): 5,760 s on 16 vCPUs (AMD EPYC).", "anneals by molecular dynamics, and relaxations with a learned potential, and not DFT (96 atoms): 136 s on one shared H100.", "relaxations with a learned potential, and not DFT (96 atoms): 2 s on one shared H100.", "rev-vdW-DF2 relaxation of a slab in our DFT code, 5 runs (96 atoms): 104 to 332 s each on 16 vCPUs (AMD EPYC, Intel Xeon).", "rev-vdW-DF2 single point on a slab in our DFT code, with a search for lower electronic states, 4 runs (96 to 104 atoms): 36 to 1,109 s each on 16 vCPUs (AMD EPYC, Intel Xeon).", "a search for a fragment's poses with the learned potential PET-MAD (92 atoms): 930 s on 16 vCPUs (AMD EPYC).", "a search for a step's saddles with the learned potential PET-MAD, 2 runs (92 to 104 atoms): 1,466 to 2,749 s each on 16 vCPUs (AMD EPYC, Intel Xeon).", "a search for a fragment's poses among spectators with the learned potential PET-MAD (104 atoms): 2,261 s on 16 vCPUs (Intel Xeon).", "rev-vdW-DF2 search for a saddle and its ends in our DFT code, with the learned potential PET-MAD choosing the steps (104 atoms): 3,025 s on 16 vCPUs (Intel Xeon).", "r²SCAN+rVV10 single point on a slab in our DFT code, with a search for lower electronic states, 2 runs (96 to 104 atoms): 233 to 523 s each on 16 vCPUs (AMD EPYC).", "optB88-vdW single point on a slab in our DFT code, with a search for lower electronic states, 2 runs (96 to 104 atoms): 58 to 121 s each on 16 vCPUs (AMD EPYC, Intel Xeon).", "RPBE single point on a slab in our DFT code, with a search for lower electronic states, 2 runs (96 to 104 atoms): 54 to 106 s each on 16 vCPUs (AMD EPYC, Intel Xeon).", "rev-vdW-DF2 force constants of an adsorbate by finite differences in our DFT code, 2 runs (104 atoms): 436 to 752 s each on 16 vCPUs (AMD EPYC, Intel Xeon)."]}